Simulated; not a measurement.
{"formula": "BaBi2F12", "space_group": "P-1", "property": "electric field gradients and quadrupole couplings", "method": {"name": "r²SCAN+rVV10", "program": "dft", "known_error": "In our tests on 74 crystals, 83 quadrupole couplings of various elements lay typically 10% from the measured ones, and within 25% four times in five, though small ones can be far off."}, "notes": ["The gradients are for atoms at rest. Vzz is the tensor's principal value of largest size. A coupling is the size of eQVzz/h, for the isotope's tabulated quadrupole moment Q (Stone, IAEA, INDC(NDS)-0833, 2021, and for Bi arXiv:2503.19488). A site's number counts its element's sites in the structure's order. The gradients are calculated with harder PAW data than usual, which can change the gradients at elements other than Bi by about a tenth.", "Spin–orbit coupling is left out, which can move the gradients at and beside Bi. In our tests it moved some heavy elements' by next to nothing, and Bi's in Bi₂Se₃ by over half.", "The remaining notes are on the crystal's structure and ground state.", "The gap of a halide in r²SCAN+rVV10 is typically 25 to 35% too narrow, by our tests."], "caution": "The crystal's structure or ground state is in some doubt; see the notes after the results.", "values": {"sites": {"Ba": {"Vzz_1e21_V_per_m2": -4.46, "asymmetry": 0.7, "isotope": "137Ba", "quadrupole_coupling_size_MHz": 25.5, "highest_NQR_line_MHz": 13.7}, "Bi": {"Vzz_1e21_V_per_m2": 7.13, "asymmetry": 0.8, "Vzz_axis": "at 71° to its shortest bond (to F)", "isotope": "209Bi", "quadrupole_coupling_size_MHz": 72.8, "highest_NQR_line_MHz": 11.5}, "F1": {"Vzz_1e21_V_per_m2": 14.7, "asymmetry": 0.22}, "F2": {"Vzz_1e21_V_per_m2": 17.3, "asymmetry": 0.12}, "F3": {"Vzz_1e21_V_per_m2": 22.0, "asymmetry": 0.03}, "F4": {"Vzz_1e21_V_per_m2": 20.2, "asymmetry": 0.08}, "F5": {"Vzz_1e21_V_per_m2": 17.7, "asymmetry": 0.05}, "F6": {"Vzz_1e21_V_per_m2": 14.4, "asymmetry": 0.23}}}, "structure": {"cell": {"a": 4.957, "b": 4.97, "c": 9.002, "alpha": 102.12, "beta": 91.42, "gamma": 97.22}, "sites": [["Ba", "1a", 0, 0, 0], ["Bi", "2i", 0.4047, 0.3083, 0.7122], ["F", "2i", 0.1116, 0.4605, 0.8519], ["F", "2i", 0.1667, 0.9466, 0.7056], ["F", "2i", 0.2351, 0.406, 0.5352], ["F", "2i", 0.2933, 0.8642, 0.3908], ["F", "2i", 0.3693, 0.3193, 0.2177], ["F", "2i", 0.4555, 0.7808, 0.0888]], "relaxed_in": "r²SCAN+rVV10", "starting_structure": "a guess, made by putting other elements into another crystal's structure, and relaxing or resizing it with learned potentials"}, "ground_state": {"method": "r²SCAN+rVV10", "program": "dft", "energy_above_hull_meV_per_atom": 0, "magnetic_order": "none"}, "notes_on_the_results": {"notes": ["By Löwdin's projections, Bi's p orbital along the axis of Vzz holds 0.45 electrons, and the two across it 0.46 each on average. These counts move charge from anions to cations, so they compare only between sites with like neighbours, and to about 0.03 electron. In our tests an imbalance of under 0.2 electron followed the gradient poorly.", "The remaining notes are on the crystal's structure and ground state.", "Learned potentials relaxed some other structures of this formula and put them higher, and DFT didn't calculate them, so one may still be lower."]}, "run_times": {"this_property": ["r²SCAN+rVV10 single point with electric field gradients (15 atoms, 192 k-points, 800 eV cutoff): 43 s on 16 vCPUs (AMD EPYC).", "r²SCAN+rVV10 single point (15 atoms, 192 k-points): 14 s on 16 vCPUs (AMD EPYC).", "Together these used 15 vCPU-minutes."]}}